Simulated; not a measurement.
{"stack_from_the_bottom_up": "Rh(001) | about 3 O atoms per nm² | Rh(001)", "subject": "The electrical resistance and the adhesion of a join that holds foreign atoms, such as an etch, a precursor or the air leaves, as at the floor of a via in a chip's wiring.", "series": ["Conductors on both sides of about 3 O atoms per nm² (what changes is the conductor)", "O between two crystals of Rh(001) (what changes is its amount)"], "method": {"structure": "Plane-wave PAW r²SCAN in our DFT code, at 0 K, with a smooth cutoff centred on 540 eV and no spin–orbit coupling. The slab has 81 atoms and 58 Å², with vacuum beyond it and a dipole correction. Its crystals share one plane lattice, at which each bulk was relaxed along the normal. Each lead's outer planes keep that bulk's spacing, and the upper ones move as one block. The rest was relaxed with 16 k-points in the plane and 0.2 eV of Gaussian smearing, without spin.", "search": "The learned potentials PET-MAD-XS and PET-MAD proposed forms, in 990 relaxations and short anneals. Those varied each crystal's translation and twin, the foreign atoms' places, and the number of each lead's atoms at its face (by whole formula units), which come from or go to its bulk. 4 of 4 independent searches ended within 0.01 J/m² of PET-MAD's lowest. r²SCAN relaxed 13 forms, and the lowest that kept both leads' crystals whole is given. The faces, their orientation and the repeat were chosen, and the foreign atoms were kept at the join and from forming a gas's molecules, so their loss wasn't tried.", "resistance": "Landauer transmission at zero bias between two semi-infinite perfect crystals, from plane-wave PAW DFT in our DFT code, in r²SCAN, PBEsol and LAK (the meta-GGA of Lebeda, Aschebrock and Kümmel), all on one structure. The junction's potential comes from a slab of 177 atoms, with about 15 Å or more of each crystal, k-points that span 38 Å or more, a Gaussian smearing of 0.1 eV and no search for lower electronic states. Each crystal's potential comes from a bulk run of its own. The plane waves fade out smoothly around 540 eV in r²SCAN, 510 eV in PBEsol and 570 eV in LAK. The conductance per area, G, is averaged over the electrons' energies at 300 K, with the atoms at rest, and is summed over 74 inequivalent k-points in r²SCAN, on a fixed mesh of 12×12. With G₁ and G₂ the perfect crystals' ballistic conductances, the specific resistance is 1/G − (1/G₁ + 1/G₂)/2, a formula that takes the arriving electrons' directions to be randomised. 1 fΩ m² is 10⁻¹⁵ Ω m².", "adhesion": "The work of separation is the least that was found for a cut at the join, with the foreign atoms free to take any place on either face, so a fast crack may need more. The leads' atoms only relax after each such move, though that can rebuild a face. None comes from or goes to the bulk on parting, so the faces keep any vacancies of the join. The potentials relaxed 690 partings, and r²SCAN their best 6. Those came from two independent searches, whose works agreed within 0.01 J/m². They tried other places for the foreign atoms only in cuts that ran among them or within about a plane of the nearest, though then from any depth, and only relaxed the other cuts. Each half keeps the stack's plane lattice, and was shaken and relaxed by r²SCAN, with no other search for reconstructions. The energies are single points with 30 k-points and 0.15 eV of smearing, extrapolated to none, each with a search for lower electronic states, which tries other magnetic orders in r²SCAN only. PBEsol and RPBE use r²SCAN's structures, scaled evenly to their own mean volume of the two leads."}, "checks_and_errors": {"resistance": "This method missed its lab check. On sharp joins of 27 pairs of elemental metals, the main method differed from the resistances measured in cold, mostly sputtered multilayers by a factor of 1.8 on average, with 16 too high, and several off by over threefold. A magnet counted by a quarter of the sum of its two spins' resistances. Without the 4 pairs that mix most in those samples the mean factor was 1.6. Where two pairs' measurements differ by over 75%, it ordered them rightly 83% of the time. Through a layer of h-BN it was many orders of magnitude under the one measurement, whose transferred sheet may not have been in clean contact. We found no usable measurement for a conducting liner, a residue or a compound's join. As a second code, SIESTA with TBtrans repeated 88 of our smaller junctions in PBEsol, on the same structures and by the same formula. Of those, 53 had a liner or residue, and 81 were drawn at random. It gave no result on 2 more. It hadn't finished 2 more. Our DFT code's whole resistance differed from SIESTA's by a median 1.9%, and by at most 17%.", "adhesion": "Works of adhesion missed our lab check, on 12 similar pairs, nearly all with Cu. Clean cells at 0 K differed from the measurements, most of which were made hot, by 99% of their size on average (10 too high).", "our_tests_of_these_stacks": "In 12 stacks, longer leads with refined k-points moved the resistance by under 4%, but by 9% through graphene. In eight, denser k-points moved the work by under 1%. The structure is far less sure. Nearly tied forms have differed twofold in resistance. In ten such joins a repeat of 1.6 to 2 times the area, with nearly the same amount, changed the resistance by a median 11% and by up to 33%. It changed the work by a median 11% and by up to 43%, except that the weakest join's doubled. Those changes include any misses of the searches. In 12 drawn at random, a search of twice the effort from another seed ended over 0.01 J/m² lower twice and higher twice, by up to 0.09 J/m² (about 4% of a typical work). ", "limits": "A join with foreign atoms is in the lowest form that was found with the conductors' faces free to rearrange, and not as a process would leave it. Leads of one conductor are aligned or twinned, so their clean join has no ordinary grain boundary and little or no resistance, whereas two conductors' has its own. The repeat is too small for wide islands. Semilocal functionals can make an oxide or a halide conduct too well."}, "layers_in_r²SCAN": {"lower Rh": {"crystal": "fcc", "surface_cells": 8, "principal_strains_in_the_plane_percent": [0.0, 0.0], "strain_along_the_normal_percent": 0.0}, "O": {"atoms": {"O": 2}, "atoms_per_nm2": 3.5, "range_of_their_heights_A": 1.4}, "upper Rh": {"crystal": "fcc", "surface_cells": 8, "principal_strains_in_the_plane_percent": [0.0, 0.0], "strain_along_the_normal_percent": 0.0, "least_angle_between_its_closest_rows_and_those_of_the_crystal_below_deg": 0}, "the_conductor's_atoms_at_the_join_beyond_two_perfect_faces": -1}, "resistance": {"by_method": {"r²SCAN": {"specific_resistance_fOhm_m2": 0.15, "conductance_per_fOhm_m2": 1.747, "perfect_crystal's_ballistic_conductance_per_fOhm_m2": 2.37, "percent_of_channels_reflected": 26.2, "change_in_the_resistance_on_every_other_k_point_percent": -3.7}, "PBEsol": {"specific_resistance_fOhm_m2": 0.149, "conductance_per_fOhm_m2": 1.744, "perfect_crystal's_ballistic_conductance_per_fOhm_m2": 2.35, "percent_of_channels_reflected": 25.9, "change_in_the_resistance_on_every_other_k_point_percent": -3.8}, "LAK": {"specific_resistance_fOhm_m2": 0.149, "conductance_per_fOhm_m2": 1.77, "perfect_crystal's_ballistic_conductance_per_fOhm_m2": 2.41, "percent_of_channels_reflected": 26.4, "change_in_the_resistance_on_every_other_k_point_percent": -2.0}}, "range_across_methods_as_percent_of_their_mean": 0.9, "what_it_adds_to_a_via_of_10_by_10_nm_in_r²SCAN_ohm": 1.5}, "adhesion": {"the weakest cut": {"work_of_separation_J_m2": {"r²SCAN": 4.0, "PBEsol": 4.28, "RPBE": 3.05}, "O_atoms_on_each_half": {"lower": 2, "upper": 0}, "outer_layers_of_each_relaxed_half_ending_at_its_face": {"lower": "8 Rh / 7 Rh / 2 O", "upper": "8 Rh / 8 Rh / 8 Rh"}, "work_functions_of_the_parted_faces_in_r²SCAN_eV": {"lower half": 5.36, "upper half": 5.12}}}, "other_low_forms": [{"r²SCAN_energy_over_the_given_form_J_m2": 0.056, "r²SCAN_specific_resistance_fOhm_m2": 0.18}, {"r²SCAN_energy_over_the_given_form_J_m2": 0.059, "r²SCAN_specific_resistance_fOhm_m2": 0.186}], "with_copper_for_comparison": {"Cu(111) | about 3 O atoms per nm² | Cu(111)": {"specific_resistance_fOhm_m2": {"r²SCAN": 0.345, "PBEsol": 0.337, "LAK": 0.352}, "work_of_separation_J_m2": {"r²SCAN": 2.54, "PBEsol": 2.65, "RPBE": 1.66}}}, "bonds_and_charges_in_r²SCAN": {"O": {"its_atoms": {"O": {"atoms": 2, "mean_bader_charge_e": -0.78}}, "their_neighbours": {"O-O": {"shortest_A": 2.38}, "O-Rh": {"shortest_A": 1.94, "within_2.5_A": {"for_each_atom": 3.0, "mean_A": 1.94}}}, "the_leads'_atoms_within_its_range_of_heights": {"Rh": {"atoms": 7, "mean_bader_charge_e": 0.08}}, "the_leads'_atoms_that_it_touches_beyond_that_range": {"Rh": {"atoms": 4, "mean_bader_charge_e": 0.24}}}, "the leads' deeper relaxed planes": {"lower Rh": {"Rh": {"atoms": 14, "mean_bader_charge_e": 0.0}}, "upper Rh": {"Rh": {"atoms": 16, "mean_bader_charge_e": 0.0}}}, "net_bader_charge_e_per_nm2": {"O": -2.7}}, "notes": ["From the bottom up, the repeat's layers of atoms around the O are 8 Rh / 8 Rh / 1 O / 7 Rh / 1 O / 8 Rh / 8 Rh, with 1.9, 1.2, 0.7, 0.7, 1.2 and 1.9 Å between their mean heights. The plane there that the fewest bonds between the leads' atoms cross has 85% as many as in the lower crystal, counting a bond as fading from 2.77 to 3.09 Å.", "r²SCAN found moments of up to 0.9 μB in the lower half, counting the slab's far faces. The other methods' single points lost them, so those moments may be an artefact of r²SCAN."], "structure": {"about": "The relaxed slab. Its first 16 atoms and its next 16 are perfect crystal, which the lower and the upper lead continue.", "cell_A": [[7.6016, 0.0, 0.0], [0.0, 7.6016, 0.0], [0.0, 0.0, 31.0]], "atoms_A": [["Rh", 0.0, 0.0, 8.4], ["Rh", 1.9, 1.9, 8.4], ["Rh", 3.801, 3.801, 8.4], ["Rh", 5.701, 5.701, 8.4], ["Rh", 1.9, 5.701, 8.4], ["Rh", 3.801, 0.0, 8.4], ["Rh", 5.701, 1.9, 8.4], ["Rh", 0.0, 3.801, 8.4], ["Rh", 5.701, 0.0, 6.5], ["Rh", 0.0, 1.9, 6.5], ["Rh", 1.9, 3.801, 6.5], ["Rh", 3.801, 5.701, 6.5], ["Rh", 0.0, 5.701, 6.5], ["Rh", 1.9, 0.0, 6.5], ["Rh", 3.801, 1.9, 6.5], ["Rh", 5.701, 3.801, 6.5], ["Rh", 0.035, 5.736, 21.794], ["Rh", 5.736, 3.835, 21.794], ["Rh", 3.836, 1.935, 21.794], ["Rh", 1.935, 0.035, 21.794], ["Rh", 5.736, 0.035, 21.794], ["Rh", 3.836, 5.736, 21.794], ["Rh", 1.935, 3.835, 21.794], ["Rh", 0.035, 1.935, 21.794], ["Rh", 5.736, 5.736, 23.695], ["Rh", 3.836, 3.835, 23.695], ["Rh", 1.935, 1.935, 23.695], ["Rh", 0.035, 0.035, 23.695], ["Rh", 3.836, 0.035, 23.695], ["Rh", 1.935, 5.736, 23.695], ["Rh", 0.035, 3.835, 23.695], ["Rh", 5.736, 1.935, 23.695], ["Rh", 5.719, 0.019, 14.15], ["Rh", 7.578, 1.96, 14.149], ["Rh", 1.919, 3.819, 14.151], ["Rh", 7.593, 5.693, 14.033], ["Rh", 3.861, 5.677, 14.149], ["Rh", 3.849, 1.949, 14.265], ["Rh", 5.719, 3.818, 14.154], ["Rh", 3.837, 7.51, 12.183], ["Rh", 5.706, 1.912, 12.218], ["Rh", 7.593, 3.806, 12.218], ["Rh", 1.905, 5.663, 12.189], ["Rh", 5.705, 5.693, 12.219], ["Rh", 7.564, 0.004, 12.189], ["Rh", 1.809, 1.938, 12.182], ["Rh", 3.812, 3.805, 12.218], ["Rh", 1.887, 7.588, 10.295], ["Rh", 3.81, 1.911, 10.291], ["Rh", 5.7, 3.799, 10.295], ["Rh", -0.002, 5.7, 10.296], ["Rh", 3.796, 5.689, 10.286], ["Rh", 5.689, 0.002, 10.286], ["Rh", 7.589, 1.895, 10.286], ["Rh", 1.901, 3.789, 10.285], ["Rh", 5.731, 5.725, 16.079], ["Rh", 3.841, 3.832, 16.082], ["Rh", 1.931, 1.971, 16.108], ["Rh", -0.002, 0.123, 16.114], ["Rh", 3.871, 0.031, 16.109], ["Rh", 2.024, 5.698, 16.115], ["Rh", 0.024, 3.83, 16.079], ["Rh", 5.732, 1.94, 16.082], ["Rh", 3.849, 5.739, 17.995], ["Rh", 1.937, 3.846, 17.995], ["Rh", 0.038, 1.949, 17.995], ["Rh", 5.747, 0.036, 17.994], ["Rh", 1.95, 0.049, 17.985], ["Rh", 0.027, 5.728, 17.986], ["Rh", 5.737, 3.837, 17.986], ["Rh", 3.837, 1.936, 17.989], ["Rh", 1.937, 5.73, 19.89], ["Rh", 0.036, 3.836, 19.903], ["Rh", 5.733, 1.937, 19.908], ["Rh", 3.831, 0.038, 19.914], ["Rh", 0.03, 0.036, 19.89], ["Rh", 5.736, 5.737, 19.902], ["Rh", 3.838, 3.833, 19.908], ["Rh", 1.938, 1.93, 19.914], ["O", 2.601, 0.703, 13.446], ["O", 1.242, 6.941, 14.847]]}, "run_times": ["r²SCAN relaxation of a bulk crystal, in our DFT code (1 atoms): 7 s on 16 vCPUs (AMD EPYC).", "r²SCAN relaxation of the bulk crystals on their common plane lattice, in our DFT code (1 atoms): 28 s on 16 vCPUs (Intel Xeon).", "search for the stack's forms with the learned potentials PET-MAD-XS and PET-MAD, 4 runs (81 atoms): 714 to 1,019 s each on 16 vCPUs (AMD EPYC, Intel Xeon).", "r²SCAN relaxation of the stack, in our DFT code, 13 runs (80 to 82 atoms): 187 to 904 s each on 16 vCPUs (AMD EPYC, Intel Xeon).", "r²SCAN single point of a strained bulk crystal, in our DFT code (1 atoms): 16 s on 16 vCPUs (Intel Xeon).", "r²SCAN single point, in our DFT code, 5 runs (40 to 81 atoms): 1,466 to 6,980 s each on 16 vCPUs (AMD EPYC, Intel Xeon).", "r²SCAN single point, in our DFT code, in which at least one calculation stopped for want of memory: 6,541 s on 16 vCPUs (Intel Xeon).", "r²SCAN single point, in our DFT code (81 atoms): 138 s on one H100.", "search for the weakest cut with the learned potentials PET-MAD-XS and PET-MAD, 2 runs (81 atoms): 94 to 113 s each on 16 vCPUs (AMD EPYC).", "r²SCAN relaxation of one of the parted halves, in our DFT code, 13 runs (32 to 49 atoms): 58 to 455 s each on 16 vCPUs (AMD EPYC, Intel Xeon).", "PBEsol relaxation of a bulk crystal, in our DFT code (1 atoms): 31 s on 16 vCPUs (Intel Xeon).", "PBEsol single point, in our DFT code, 3 runs (40 to 81 atoms): 199 to 1,123 s each on 16 vCPUs (AMD EPYC, Intel Xeon, Intel Xeon Platinum 8488C).", "RPBE relaxation of a bulk crystal, in our DFT code (1 atoms): 25 s on 16 vCPUs (Intel Xeon).", "RPBE single point, in our DFT code, 3 runs (40 to 81 atoms): 283 to 1,044 s each on 16 vCPUs (AMD EPYC, Intel Xeon).", "r²SCAN transmission in our DFT code, 3 runs (177 atoms): 83 to 101 s each on one H100.", "PBEsol transmission in our DFT code (177 atoms): 80 s on one H100.", "LAK transmission in our DFT code (177 atoms): 90 s on one H100."]}